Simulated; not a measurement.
{"formula": "La2NiAl7", "space_group": "I4_1md", "property": "orbital make-up of the electronic states", "method": {"name": "r²SCAN, with Löwdin's projections of the states", "program": "our DFT code", "known_error": "In our tests on 61 crystals, our DFT code and VASP agreed within 0.05 eV on a centre and 1 point on a share nine times in ten, but another choice of orbitals often changes a share by 10 to 60% of itself, and typically moves a centre by 0.1 eV, or by 0.3 for an early metal's d and 0.7 for a metal's p."}, "notes": ["Our DFT code projects the states on free atoms' orbitals, made orthogonal by Löwdin's method, and our own script averages over energy, so counts and shares are approximate.", "A shell's centre is the mean energy of the middle 80% of its filled states, over all its element's atoms, and its marks are the means around their 10% and 90% points. Its count includes its share of the bonds, so a formally empty shell has one too.", "Energies are from the Fermi level, and states are counted down to −12 eV, or −17 for La 5d and Al 3p. A shell may have gaps between its marks, so its centre is a mean and needn't be a level. Weight in a distant band can pull a mark far out, and the centre too.", "Densities of states are of both spins, and are converged to about 5%, except beside narrow peaks and in dips. Those at the Fermi level are averaged over about 0.1 eV, so beside a steep edge they take in its tail.", "The rest of the states lies in shells that aren't named, such as most elements' outer s, or in no orbital, as between the atoms. Most metals' empty p shells aren't projected on, so their neighbours' counts and shares take in part of that weight.", "The d shell of La is wide enough to take in part of the neighbours' states, so its weight in the filled states and at the Fermi level can be too high.", "The f shell of La is empty in the free atom, so its count is mixed in from other states, and its weight in the filled states and at the Fermi level depends much on the projection."], "structure": {"cell": {"a": 6.136, "c": 21.408}, "sites": [["La", "4a", 0, 0, 0], ["La", "4a", 0, 0, 0.4968], ["Ni", "4a", 0, 0, 0.681], ["Al", "4a", 0, 0, 0.1836], ["Al", "4a", 0, 0, 0.3036], ["Al", "4a", 0, 0, 0.7912], ["Al", "16c", 0.2276, 0.2594, 0.8731]], "relaxed_in": "r²SCAN", "starting_structure": "a calculated one from the Materials Project"}, "values": {"filled_shells": {"La 5d": {"electrons_per_atom": 2.3, "centre_eV": -2.33, "lower_mark_eV": -6.1, "upper_mark_eV": -0.6}, "La 4f": {"electrons_per_atom": 0.2, "centre_eV": -1.7, "lower_mark_eV": -4.4, "upper_mark_eV": -0.3}, "Ni 3d": {"electrons_per_atom": 8.9, "centre_eV": -2.18, "lower_mark_eV": -3.1, "upper_mark_eV": -1.3}, "Al 3p": {"electrons_per_atom": 2.1, "centre_eV": -3.14, "lower_mark_eV": -7.0, "upper_mark_eV": -1.0}}, "states_at_the_fermi_level_per_eV_per_atom": 0.21, "mean_states_per_eV_per_atom_in_ranges_from_the_fermi_level": {"−1.5 to 0 eV": 0.46, "−0.3 to 0 eV": 0.2, "0 to 0.3 eV": 0.29, "0 to 1.5 eV": 0.5}, "shares_at_the_fermi_level_percent": {"Al 3p": 42, "La 5d": 30, "Ni 3d": 9, "La 4f": 6, "the rest": 14}, "states_at_the_fermi_level_per_eV_per_atom_of_its_element": {"La 5d": 0.31, "La 4f": 0.06, "Ni 3d": 0.18, "Al 3p": 0.12}}, "ground_state": {"method": "r²SCAN", "program": "our DFT code", "energy_above_hull_meV_per_atom": 13, "magnetic_order": "none"}, "notes_on_the_results": {"notes": ["Within 1.5 eV of the Fermi level the density of states, per eV and atom and averaged over about 0.1 eV, is highest (0.88) at the lower end of that range. Within 1.5 eV of the Fermi level it is lowest (0.19) at −0.10 eV."]}, "run_times": {"this_property": ["Our DFT code, r²SCAN single point with density of states (20 atoms, 6×6×6 k-mesh, 11×11×11 k-mesh for the density of states): 72 s on 16 vCPUs (AMD EPYC)."]}}